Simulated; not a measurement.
{"material": "AlN with Lu on 33.3% of the cation sites, as a (0001) film at +1% biaxial strain", "series": ["AlN with 16 X on cation sites, in a cell of 48 formula units, as a film at +1% strain: the element X changes", "AlN with n Lu on cation sites, in a cell of 48 formula units, as a film at +1% strain: the number n changes", "AlN with 16 Lu on cation sites, in a cell of 48 formula units, as a film: the strain changes"], "method": "Plane-wave PAW DFT in our DFT code, with static nuclei, in a neutral periodic cell of 48 formula units, Al32Lu16N48. Structures were searched with the learned potential PET-MAD, which also proposed the steps, and relaxed on r²SCAN+rVV10's forces at the k-point (¼, ¼, ¼). Values in r²SCAN, PBEsol and LDA are each relaxed again in that functional, on its own lattice, and HSE06's are single points on the r²SCAN+rVV10 structures. Energies, gaps and charges are taken on four k-points that include Γ, after a search for lower electronic states, which also tries spin in the main method, and in the others if the gap is narrow. A gap is between the last filled and the first empty level there, a defect's included. The smooth cutoff is centred at 570 eV, or 510 eV in HSE06. The film is a bulk cell with no surfaces, whose plane is held at this strain from the same composition's stress-free wurtzite phase (positive is tensile). Its height is free. The cations are in one fixed quasi-random arrangement. Coordinations are Hoppe's effective ones, with their weighted bond lengths. The dopants' and vacancies' sites aren't searched again in the reversed state, so it can differ in energy. Uniform reversal is a climbing elastic band on which the columns of atoms along c are held in step. The atoms are otherwise free. A barrier is its top over the starting state. That top wasn't tested for a second unstable direction, so a lower way may lie beside it. The polarisation is half the charge that a reversal moves along c, by Berry phases. Those phases, and the images' and the reversed state's energies, are at (¼, ¼, ¼). The steepest slope is the field along c at which the band's own path would run downhill throughout. Nothing is relaxed in a field, so it only estimates the intrinsic coercive field. Real films switch by nuclei and moving walls, at lower fields. The free path holds no atoms, and its barrier depends on the cell's size. It was searched with PET-MAD, on which its way between the saddles rests. The other methods have only the saddle that is highest in the main one.", "known_errors": ["The checks against measurements give mean differences, for r²SCAN+rVV10 unless another method is named. Our marks were set beforehand. A value's is in brackets, and changes between compositions or stresses have to be within 50% of their size, with 80% going the right way.", "The polarisation, against the remanent one of AlScN, AlBN, AlYN, AlGdN, GaScN and ZnMgO films: 7% off on 15 values (mark 10%); the changes are 37% off; 6 of 6 go the right way. This met our marks.", "The steepest slope of a uniform reversal's energy against its polarisation, in stress-free cells, against alloy films' coercive fields: 4.0 times as large on 9 values (mark 50%). This missed our marks. In clamped AlScN it's 6 times. Films switch by nuclei and moving walls.", "That slope's relative changes, against those of coercive fields: the changes are 39% off; 12 of 14 go the right way. This met our marks.", "Barriers have no measured values. Other dopants weren't checked, nor the effects of vacancies.", "VASP's r²SCAN+rVV10 differs by 1% on 6 barriers (of 228 meV per formula unit on average).", "In undoped crystals, on 24 barriers (of 409 meV per formula unit on average), the differences from the RPA are 3% for r²SCAN+rVV10, 4% for r²SCAN, 8% for PBEsol, 4% for LDA and 2% for HSE06.", "The free path is searched twice, the second time harder, and the lower sound one is kept. ", "Our DFT code warns that the Berry phases' mesh is coarse, but 2×2×4 k-points changed 7 polarisations by 0.2% at most.", "Another quasi-random arrangement of the dopants changed 12 uniform barriers by 4% on average, and 19 meV per formula unit at most."], "starting_state": {"r²SCAN+rVV10": {"a_A": 3.344, "c_A": 5.052, "c_over_a": 1.511, "mean_u": 0.3976, "least_and_most_buckling_of_a_column_A": [0.26, 0.66], "volume_per_cation_site_A3": 24.47, "by_element": {"Al": {"coordination": 3.9, "bond_A": 1.924, "bader_charge_e": 2.49}, "Lu": {"coordination": 4.1, "bond_A": 2.176, "bader_charge_e": 1.93}, "N": {"coordination": 3.6, "bond_A": 1.97, "bader_charge_e": -2.3}}, "mean_stress_in_the_plane_GPa": 2.8}, "gap_eV": {"r²SCAN+rVV10": 3.47, "HSE06": 4.22}}, "uniform_reversal": {"by the layered hexagonal structure": {"motion": "Each buckled layer flattens, and buckles the other way.", "barrier_meV_per_formula_unit": {"r²SCAN+rVV10": 256.8, "r²SCAN": 264.8, "PBEsol": 220.2, "LDA": 220.9, "HSE06": 272.5}, "polarisation_uC_per_cm2": {"r²SCAN+rVV10": 103.0, "r²SCAN": 103.4, "PBEsol": 101.5, "LDA": 102.6}, "steepest_slope_as_a_field_there_and_back_MV_per_cm": {"r²SCAN+rVV10": [23.8, 23.8], "r²SCAN": [24.2, 24.2], "PBEsol": [20.9, 20.8], "LDA": [21.5, 21.5]}, "reversed_state's_energy_meV_per_formula_unit": {"r²SCAN+rVV10": 1.7, "r²SCAN": 1.7, "PBEsol": 1.6, "LDA": 1.7}, "r²SCAN+rVV10": {"anions'_mean_travel_against_the_cations_A": 1.035, "effective_charge_of_an_anion_over_that_travel_e": -3.04, "images": {"charge_switched_uC_per_cm2": [0.0, 6.7, 16.6, 31.2, 51.2, 75.8, 103.3, 129.5, 153.4, 173.7, 189.1, 199.3, 206.0], "energy_meV_per_formula_unit": [0.0, 10.9, 43.4, 96.2, 164.7, 229.1, 256.2, 231.7, 171.3, 102.4, 47.0, 12.9, 1.7], "largest_force_left_eV_per_A": 0.07}}, "top": {"r²SCAN+rVV10": {"a_A": 3.344, "c_A": 4.634, "c_over_a": 1.386, "mean_u": 0.5004, "least_and_most_buckling_of_a_column_A": [-0.02, 0.02], "volume_per_cation_site_A3": 22.45, "by_element": {"Al": {"coordination": 3.5, "bond_A": 1.879, "bader_charge_e": 2.5}, "Lu": {"coordination": 4.4, "bond_A": 2.146, "bader_charge_e": 1.9}, "N": {"coordination": 3.4, "bond_A": 1.933, "bader_charge_e": -2.3}}, "mean_stress_in_the_plane_GPa": -17.6}, "gap_eV": {"r²SCAN+rVV10": 1.77, "HSE06": 2.52}}}}, "lowest_free_path_found": {"search": "PET-MAD relaxed 10 paths, towards 1 reversed state. The one that was kept, by its r²SCAN+rVV10 top, began as the route by the layered hexagonal structure, taken by single columns. It has 18 high summits in PET-MAD, of which r²SCAN+rVV10 refined 1.", "barrier_meV_per_formula_unit": {"r²SCAN+rVV10": 47.0, "r²SCAN": 43.2, "PBEsol": 47.2, "LDA": 50.3, "HSE06": 38.9}, "r²SCAN+rVV10": {"barrier_eV_per_cell": 2.26, "barrier_over_the_lowest_uniform_one": 0.18, "columns_at_the_top": {"under a fifth of the way": 14, "on their way": 1, "over four fifths of the way": 9}}, "top": {"r²SCAN+rVV10": {"a_A": 3.344, "c_A": 5.116, "c_over_a": 1.53, "mean_u": 0.4726, "least_and_most_buckling_of_a_column_A": [-0.68, 0.69], "volume_per_cation_site_A3": 24.78, "by_element": {"Al": {"coordination": 3.9, "bond_A": 1.914, "bader_charge_e": 2.49}, "Lu": {"coordination": 4.1, "bond_A": 2.19, "bader_charge_e": 1.94}, "N": {"coordination": 3.5, "bond_A": 1.96, "bader_charge_e": -2.31}}, "mean_stress_in_the_plane_GPa": 1.9}, "gap_eV": {"r²SCAN+rVV10": 3.17, "HSE06": 3.89}}}, "changes": {"from": "AlN with Lu on 33.3% of the cation sites, as a (0001) film at 0% biaxial strain", "the barrier to uniform reversal by the layered hexagonal structure, in meV per formula unit": {"r²SCAN+rVV10": -60.6, "r²SCAN": -59.2, "PBEsol": -59.5, "LDA": -62.1, "HSE06": -59.6, "methods_agree_on_the_sign": "yes"}, "the barrier on the lowest free path found, in meV per formula unit": {"r²SCAN+rVV10": -2.2, "r²SCAN": -1.6, "PBEsol": -2.5, "LDA": -2.9, "HSE06": -0.7, "methods_agree_on_the_sign": "too close to tell"}, "the polarisation that reverses by the layered hexagonal structure, in μC/cm²": {"r²SCAN+rVV10": -6.2, "r²SCAN": -6.0, "PBEsol": -6.5, "LDA": -6.8, "methods_agree_on_the_sign": "yes"}}, "r²SCAN+rVV10_structure_at_the_top_by_the_layered_hexagonal_structure": {"cell_A": [[10.033, 0.0, 0.0], [0.0, 11.586, 0.0], [0.0, 0.0, 9.269]], "fractional_positions": {"Al": "0.9998 0.0238 0.9717; 0.1581 0.2506 0.9693; 0.9960 0.1607 0.2457; 0.9922 0.0076 0.4771; 0.1551 0.2495 0.4786; 0.9900 0.1707 0.7036; 0.1526 0.4145 0.7139; 0.9957 0.6806 0.2247; 0.1577 0.9298 0.2310; 0.9881 0.5013 0.4785; 0.9900 0.6696 0.7168; 0.1573 0.9253 0.7176; 0.3295 0.1666 0.2281; 0.5036 0.4037 0.2362; 0.5074 0.2448 0.4757; 0.3364 0.4920 0.9728; 0.5056 0.7336 0.9620; 0.5080 0.9185 0.2337; 0.5130 0.7484 0.4856; 0.5115 0.9098 0.7157; 0.8367 0.2495 0.9689; 0.6698 0.1586 0.2428; 0.6741 0.9963 0.4799; 0.8291 0.2473 0.4794; 0.6755 0.1608 0.7114; 0.8354 0.4134 0.7127; 0.6652 0.4965 0.9722; 0.8390 0.9262 0.2360; 0.6750 0.4987 0.4779; 0.8302 0.7551 0.4807; 0.6790 0.6673 0.7151; 0.8402 0.9231 0.7123", "Lu": "0.1591 0.4086 0.2259; 0.9963 0.4965 0.9623; 0.1646 0.7625 0.9728; 0.1552 0.7554 0.4730; 0.3391 0.9958 0.9779; 0.5056 0.2505 0.9857; 0.3419 0.0020 0.4732; 0.3248 0.1694 0.7248; 0.5129 0.4151 0.7223; 0.3370 0.6661 0.2222; 0.3344 0.4876 0.4750; 0.3327 0.6683 0.7241; 0.6698 0.9993 0.9722; 0.8314 0.4079 0.2299; 0.8260 0.7620 0.9665; 0.6725 0.6662 0.2307", "N": "0.9962 0.0052 0.2361; 0.1608 0.2268 0.2372; 0.9926 0.1679 0.4792; 0.1395 0.4103 0.4718; 0.9990 0.0099 0.7132; 0.1401 0.2581 0.7123; 0.9975 0.1806 0.9708; 0.1806 0.4075 0.9715; 0.9942 0.5252 0.2254; 0.1524 0.7664 0.2245; 0.9770 0.6595 0.4889; 0.1505 0.9348 0.4694; 0.9954 0.5012 0.7182; 0.1462 0.7641 0.7207; 0.9955 0.6704 0.9550; 0.1478 0.9402 0.9797; 0.3405 0.0008 0.2282; 0.5020 0.2397 0.2348; 0.3317 0.1883 0.4762; 0.5244 0.4034 0.4788; 0.3360 0.9805 0.7227; 0.5186 0.2351 0.7242; 0.3148 0.1752 0.9767; 0.5025 0.4290 0.9750; 0.3476 0.4819 0.2291; 0.5041 0.7657 0.2332; 0.3480 0.6727 0.4759; 0.5238 0.9073 0.4853; 0.3160 0.4852 0.7195; 0.5225 0.7491 0.7148; 0.3444 0.6533 0.9719; 0.5057 0.8868 0.9649; 0.6692 0.9977 0.2352; 0.8326 0.2279 0.2421; 0.6668 0.1590 0.4747; 0.8335 0.4119 0.4772; 0.6733 0.9992 0.7172; 0.8291 0.2503 0.7061; 0.6874 0.1728 0.9793; 0.8138 0.4053 0.9663; 0.6515 0.4874 0.2366; 0.8475 0.7694 0.2319; 0.6735 0.6642 0.4764; 0.8366 0.9190 0.4811; 0.6916 0.5103 0.7128; 0.8318 0.7595 0.7164; 0.6582 0.6514 0.9693; 0.8564 0.9369 0.9682"}}, "run_times": ["one route's r²SCAN+rVV10 relaxations and elastic bands in our DFT code, with starts and steps from PET-MAD (96 atoms): 1,220 s on 8 vCPUs (Intel Xeon).", "a search for paths with PET-MAD, and its r²SCAN+rVV10 saddles in our DFT code, 2 runs (96 atoms): 1,442 to 5,929 s each on 16 vCPUs (Intel Xeon).", "r²SCAN+rVV10 single points in our DFT code, with a search for lower electronic states and Bader charges (96 atoms): 724 s on 8 vCPUs (Intel Xeon).", "the phases, bands and saddle relaxed again in r²SCAN, in our DFT code, with steps from PET-MAD (96 atoms): 608 s on 8 vCPUs (AMD EPYC).", "r²SCAN single points in our DFT code, with a search for lower electronic states (96 atoms): 294 s on 8 vCPUs (Intel Xeon).", "the phases, bands and saddle relaxed again in PBEsol, in our DFT code, with steps from PET-MAD (96 atoms): 389 s on 8 vCPUs (AMD EPYC).", "PBEsol single points in our DFT code, with a search for lower electronic states (96 atoms): 282 s on 8 vCPUs (Intel Xeon).", "the phases, bands and saddle relaxed again in LDA, in our DFT code, with steps from PET-MAD (96 atoms): 1,397 s on 8 vCPUs (Intel Xeon).", "LDA single points in our DFT code, with a search for lower electronic states (96 atoms): 58 s on 8 vCPUs (AMD EPYC).", "HSE06 single points in our DFT code, with a search for lower electronic states (96 atoms): 30 s on one H100.", "r²SCAN+rVV10 single points in our DFT code, with a search for lower electronic states and Berry phases (96 atoms): 167 s on 8 vCPUs (AMD EPYC).", "r²SCAN single points in our DFT code, with a search for lower electronic states and Berry phases (96 atoms): 272 s on 8 vCPUs (AMD EPYC).", "PBEsol single points in our DFT code, with a search for lower electronic states and Berry phases (96 atoms): 158 s on 8 vCPUs (Intel Xeon).", "LDA single points in our DFT code, with a search for lower electronic states and Berry phases (96 atoms): 119 s on 8 vCPUs (Intel Xeon)."]}